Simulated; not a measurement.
{"formula": "ZrO2", "space_group": "Pca2_1", "property": "point defect", "of": {"defect": "Y on Zr's site"}, "method": {"name": "HSE06 supercell at one k-point, with the atoms relaxed from where r²SCAN left them after a search in PBEsol, and corrected for its size, with r²SCAN's changes of energy in a larger supercell of 192 atoms", "program": "VASP 6.6.1, with our DFT code for the band gap and the permittivities, and pydefect 0.10.1 for the correction", "known_error": "Only two deep acceptors' levels were checked, which were 0.06 and 0.13 eV deeper than measured; it binds localised holes less deeply than our study in r²SCAN, by up to 2 eV in the widest gaps; those tests had no larger supercell and no relaxation in the hybrid. This method failed a later check on impurities of many sorts, though it would have passed without the cases in Ge. It missed 11 of 52 measured levels, and we allowed at most a fifth. With each missed one put at a band edge, it was off by 17% of the gap on average, and a guess of mid-gap by 24%. That leaves out 54 more, which it hadn't settled or hadn't been run for. Of the 33 in hosts other than Ge it missed 2, and was off by 9%, against that guess's 24%."}, "notes": ["Charges from +1 to −1 were calculated, in a supercell of 96 atoms whose images lie 10.6 Å apart. There, at one mean-value k-point, away from Γ, VASP relaxed 25 defect structures with PBEsol, and then, with r²SCAN, the best at each charge that the defect held. A relaxation stops, often at its first step in the second functional, once it is predicted to gain under 4 meV more in the first or 8 meV in the second, and that gain is counted. One that runs out of steps may have up to 50 meV left. The size correction (after Kumagai and Oba) uses a static permittivity of 22 to 28 by axis.", "This Y has no valence electron left to give once the defect's charge is −1, so at +1 the further holes are on the host's atoms, some of which may have formed a new bond. Only the nearest neighbours are listed, so longer bonds may be left out.", "The remaining notes are on the crystal's structure and ground state.", "The gap in r²SCAN is typically 20 to 30% too narrow, by our tests."], "caution": "Some of these results are doubtful; see the notes after them.", "structure": {"cell": {"a": 5.287, "b": 5.073, "c": 5.098}, "sites": [["Zr", "4a", 0.0306, 0.2336, 0], ["O", "4a", 0.1342, 0.4323, 0.3582], ["O", "4a", 0.2294, 0.9637, 0.7512]], "relaxed_in": "r²SCAN", "starting_structure": "a calculated one from the Materials Project"}, "values": {"host_band_gap_eV": 5.51, "stable_charges": [1, -1], "transition_levels": [{"charges": "+1/-1", "above_valence_band_eV": 0.84, "below_conduction_band_eV": 4.67}]}, "ground_state": {"method": "r²SCAN", "program": "our DFT code", "energy_above_hull_meV_per_atom": 17, "magnetic_order": "none"}, "notes_on_the_results": {"notes": ["VASP then relaxed the perfect cell and three of the defect's structures in HSE06, on the same lattice. The perfect cell's atoms moved by up to 0.02 Å, which gained 0.04 eV, and the defect's structures were given the same moves beforehand. The valence-band top is the perfect cell's highest level, moved by r²SCAN's step from its k-point to the true top. The gap of 5.51 eV is HSE06's by our DFT code on r²SCAN's structure, plus the 0.01 eV by which relaxing widened it at the cell's k-point.", "With r²SCAN, VASP also relaxed the states that are stable or nearly so in a larger supercell, of 192 atoms whose images lie 14.4 Å apart, and corrected them likewise. That changed their energies by −0.02 eV at +1, −0.01 eV at 0 and −0.01 eV at −1. HSE06 wasn't run in that cell, and its energies at those charges are given the same changes.", "As the Fermi level rises through the gap, the defect's charge goes from +1 to −1. (+1/−1) lies 0.84 eV above the valence-band top and 4.67 eV below the conduction-band bottom. It takes more than one electron at once (negative U), and there the charge 0 lies 0.24 eV higher.", "Counting from the valence-band top, the study from r²SCAN's energies, in HSE06's gap of 5.50 eV on r²SCAN's structure, has (+1/0) unsettled at 0.67 eV; (0/−1) at 0.73 eV. That study's energy at a charge of 0 isn't plain r²SCAN's, whose self-interaction tends to spread a carrier. The trapped hole's energy is taken from its orbital, as calculated in the same structure without that carrier.", "At a charge of −1, it has 7 O at 2.17 to 2.37 Å, where Zr had 7 O at 2.04 to 2.29 Å. At a charge of +1, it has 7 O at 2.12 to 2.35 Å, where Zr had 7 O at 2.04 to 2.29 Å, and one O atom has moved 1.0 Å off its site.", "The defect's own relaxation in HSE06 gained 0.04 eV at +1, 0.01 eV at 0 and 0.00 eV at −1. With self-interaction taken out, the study in r²SCAN traps a hole 0.73 eV from the valence-band top, at a charge of 0. Methods can differ by half an eV or more on such a carrier, even on one structure.", "The following capture's numbers are only for information, and aren't settled, since one of its two states isn't counted as stable. At a charge of 0 the defect can capture an electron from the conduction-band bottom, which frees 4.91 eV. The atoms then move, by 2.5 amu^½ Å in mass-weighted distance, and give 1.36 eV to phonons, so the emission peaks at 3.55 eV. Of that relaxation, 0.30 eV is the correction for the cell's size, mostly for the ions' polarisation beyond it. The motion and its forces are only those within the cell. By the forces that set off that motion, the phonons' mean energy is 56 meV, and so the Huang–Rhys factor is 24. That makes the band 0.65 eV wide at half its height in the cold, and 0.73 eV at 300 K. The two states' parabolas cross 2.3 eV up, which is the classical barrier to capture without light. Any error in HSE06's gap passes into these energies. This capture is at the level (0/−1), 0.60 eV above the valence-band top and 4.91 eV below the conduction-band bottom. That isn't among the levels above, since the state at a charge of 0 misses being stable by 0.24 eV where it comes nearest. In that state, with one unpaired electron and 83% of the atoms' spin on two O, it has 7 O at 2.16 to 2.37 Å, where Zr had 7 O at 2.04 to 2.29 Å.", "HSE06 often makes so wide a gap too narrow, by a few tenths of an eV or, in the widest, by over 2 eV, so levels may lie further from one edge or both than is given, and one just inside the true gap may be missed.", "The remaining notes are on the crystal's structure and ground state.", "The crystal lies 17 meV per atom above another structure of this formula, a measured one (COD 2300296) in space group P2_1/c."]}, "run_times": {"this_property": ["Our DFT code, r²SCAN single point (12 atoms, 72 k-points): 4 s on 4 vCPUs (AMD EPYC).", "Our DFT code, HSE06 single point with band energies (12 atoms, 36 k-points, bands at 8 k-points): 55 s on 16 vCPUs (Intel Xeon).", "Our DFT code, r²SCAN single point with band energies (12 atoms, 128 k-points, bands at 4 k-points): 6 s on 4 vCPUs (AMD EPYC).", "Our DFT code, r²SCAN DFPT Γ-point phonons, permittivity and Born charges with their ground state (12 atoms, 72 k-points, further k-points of its own for the field's response): 13 s on 16 vCPUs (AMD EPYC).", "pydefect, finite-size charge corrections, 40 runs: 2 to 5 s each on 4 vCPUs, summing to 1.7 min.", "Its runs, timed or not, include those on the perfect crystal, and the semilocal search for the defect's structures."]}}